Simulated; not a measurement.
{"formula": "W18O49", "space_group": "P2/m", "property": "orbital make-up of the electronic states", "method": {"name": "r²SCAN+U (U = 3 eV on W), with Löwdin's projections of the states", "program": "our DFT code", "known_error": "In our tests on eleven compounds of Cr to Ni, VASP's U, which acts on other orbitals than our DFT code's, gave the d states 1 to 9 points more of the valence edge, in one made the lowest empty state another band's, and moved the d states' centre up by up to 0.4 eV and the anion's p down by up to 0.6 in the five where those were compared, while another choice of orbitals often changes a share by 10 to 60% of itself."}, "notes": ["Our DFT code projects the states on free atoms' orbitals, made orthogonal by Löwdin's method, and our own script averages over energy, so counts and shares are approximate.", "A shell's centre is the mean energy of the middle 80% of its filled states, over all its element's atoms, and its marks are the means around their 10% and 90% points. Its count includes its share of the bonds, so a formally empty shell has one too.", "What a shell has below the lowest energy that is counted, as in the 2s bands of N, O and F, is left out, so its count can be short.", "Energies are from the Fermi level, and states are counted down to −12 eV. A shell may have gaps between its marks, so its centre is a mean and needn't be a level. Weight in a distant band can pull a mark far out, and the centre too.", "The U lowers the filled states of the shell that it acts on and raises the empty ones, so these figures depend on its size.", "Densities of states are of both spins, and are converged to about 5%, except beside narrow peaks and in dips. Those at the Fermi level are averaged over about 0.1 eV, so beside a steep edge they take in its tail.", "The rest of the states lies in shells that aren't named, such as most elements' outer s, or in no orbital, as between the atoms. Most metals' empty p shells aren't projected on, so their neighbours' counts and shares take in part of that weight.", "These states are calculated without spin–orbit coupling, which would split W 5d.", "The remaining notes are on the crystal's structure and ground state.", "r²SCAN+U can choose the wrong magnetic order, or give one to a crystal that really has none.", "A U can give moments to a compound with one d electron that really has none, as it does the metal SrVO₃, and VO₂, whose ions really pair."], "caution": "The crystal's structure or ground state is in some doubt; see the notes after the results.", "values": {"filled_shells": {"W 5d": {"electrons_per_atom": 3.1, "centre_eV": -6.23, "lower_mark_eV": -8.9, "upper_mark_eV": -1.5}, "O 2p": {"electrons_per_atom": 4.8, "centre_eV": -5.32, "lower_mark_eV": -8.3, "upper_mark_eV": -3.1}}, "states_at_the_fermi_level_per_eV_per_atom": 0.093, "mean_states_per_eV_per_atom_in_ranges_from_the_fermi_level": {"−1.5 to 0 eV": 0.08, "−0.3 to 0 eV": 0.11, "0 to 0.3 eV": 0.1, "0 to 1.5 eV": 0.26}, "shares_at_the_fermi_level_percent": {"W 5d": 79, "O 2p": 20, "the rest": 2}, "states_at_the_fermi_level_per_eV_per_atom_of_its_element": {"W 5d": 0.27, "O 2p": 0.025}}, "structure": {"cell": {"a": 14.059, "b": 3.788, "c": 17.76, "beta": 110.2}, "sites": [["W", "2m", 0.0264, 0, 0.7762], ["W", "2m", 0.0777, 0, 0.5779], ["W", "2m", 0.1238, 0, 0.0871], ["W", "2m", 0.1973, 0, 0.4144], ["W", "2m", 0.2514, 0, 0.7585], ["W", "2m", 0.2842, 0, 0.9533], ["W", "2m", 0.3506, 0, 0.2782], ["W", "2m", 0.3706, 0, 0.6273], ["W", "2m", 0.4971, 0, 0.8588], ["O", "1a", 0, 0, 0], ["O", "2m", 0.0319, 0, 0.1483], ["O", "2m", 0.0801, 0, 0.4643], ["O", "2m", 0.0867, 0, 0.313], ["O", "2m", 0.1029, 0, 0.697], ["O", "2m", 0.1775, 0, 0.8422], ["O", "2m", 0.2057, 0, 0.0158], ["O", "2m", 0.2302, 0, 0.6391], ["O", "2m", 0.2293, 0, 0.1863], ["O", "2m", 0.2853, 0, 0.3592], ["O", "2m", 0.3022, 0, 0.5184], ["O", "2m", 0.3587, 0, 0.8709], ["O", "2m", 0.3873, 0, 0.7456], ["O", "2m", 0.4119, 0, 0.0345], ["O", "2m", 0.415, 0, 0.1932], ["O", "2m", 0.4941, 0, 0.3547], ["O", "2n", 0.0351, 0.5, 0.7778], ["O", "2n", 0.0775, 0.5, 0.5788], ["O", "2n", 0.1256, 0.5, 0.0861], ["O", "2n", 0.191, 0.5, 0.4188], ["O", "2n", 0.2512, 0.5, 0.7595], ["O", "2n", 0.2841, 0.5, 0.9488], ["O", "2n", 0.3538, 0.5, 0.2803], ["O", "2n", 0.3678, 0.5, 0.63], ["O", "2n", 0.4894, 0.5, 0.8614]], "relaxed_in": "r²SCAN+U (U = 3 eV on W)", "starting_structure": "a measured one from the Crystallography Open Database"}, "ground_state": {"method": "r²SCAN+U", "program": "our DFT code", "energy_above_hull_meV_per_atom": 8, "magnetic_order": "antiferromagnetic"}, "notes_on_the_results": {"notes": ["Within 1.5 eV of the Fermi level the density of states, per eV and atom and averaged over about 0.1 eV, is highest (0.42) at +1.45 eV. Unaveraged, it is under 0.002, as in a gap or a very light band, from about −1.63 to −1.23 eV.", "The remaining notes are on the crystal's structure and ground state.", "Against the structure on which the magnetic orders were first compared, the lowest one's relaxation shifts atoms by up to 0.12 Å.", "The electrons with a U may settle in several states, and this is the lowest that a search found in this cell.", "The ground state's Fermi level lies about 1.1 eV above a gap of about 0.5 eV, with 8 electrons between them for every 67 atoms.", "The crystal comes out as a metal with its U, which suits insulators: a U favours moments, and an order of charges or orbitals that would open a gap can be missed.", "The ground state leaves out spin–orbit coupling, which is strong on W, and can change or remove the moments, and with them the order and any gap.", "A U works against bonds between atoms of Mo or W, and favours moments in their place: in our tests with r²SCAN, it removed the pairs of MoO₂'s measured structure, and took the real La₂Mo₂O₇ from 9 to 67 meV per atom above the hull. Here such atoms have moments and lie near enough to bond, so those moments, the structure and any gap may be false, and the crystal may seem more stable than it is."]}, "run_times": {"this_property": ["Our DFT code, r²SCAN+U single point with density of states (67 atoms, 81 k-points, 340-point k-mesh for the density of states, spin-polarised): 47 min on 16 vCPUs (AMD EPYC).", "Our DFT code, r²SCAN+U single point with density of states (67 atoms, 224 k-points, 340-point k-mesh for the density of states, spin-polarised): 74 min on 32 vCPUs (Intel Xeon).", "Together these used 52 vCPU-hours."]}}